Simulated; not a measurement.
{"formula": "CaMgGe", "space_group": "Pnma", "property": "point defect", "of": {"defect": "interstitial Mg"}, "method": {"name": "HSE06 supercell at one k-point, with the atoms held where r²SCAN left them after a search in PBEsol, and corrected for its size", "program": "VASP 6.6.1, with our DFT code for the band gap and the permittivities, and pydefect 0.10.1 for the correction", "known_error": "This sort of defect wasn't checked systematically, but donors' levels deeper than 0.1 eV were 0.3 eV from measured ones on average, and anion vacancies' 0.5 eV."}, "notes": ["Only its likeliest places were calculated, so a lower one may have been missed. Only the nearest neighbours are listed, so longer bonds may be left out.", "A shallow level's depth isn't the hybrid's own, since the model takes its mass and permittivity from the study in r²SCAN."], "caution": "Some of these results are doubtful; see the notes after them.", "values": {"host_band_gap_eV": 0.29, "stable_charges": [2, 1, 0], "further_charges_may_be_stable": true, "transition_levels": [{"charges": "+2/+1", "above_valence_band_eV": 0.24, "below_conduction_band_eV": 0.05, "kind": "shallow donor"}, {"charges": "+1/0", "above_valence_band_eV": 0.28, "below_conduction_band_eV": 0.01, "kind": "shallow donor"}]}, "structure": {"cell": {"a": 7.5, "b": 4.439, "c": 8.33}, "sites": [["Ca", "4c", 0.0197, 0.25, 0.1805], ["Mg", "4c", 0.1428, 0.25, 0.5634], ["Ge", "4c", 0.2691, 0.25, 0.8856]], "relaxed_in": "r²SCAN", "starting_structure": "a calculated one from the Materials Project"}, "ground_state": {"method": "r²SCAN", "program": "our DFT code", "energy_above_hull_meV_per_atom": 0, "magnetic_order": "none"}, "notes_on_the_results": {"notes": ["Charges from +2 to 0 were calculated, in a supercell of 48 atoms whose images lie 11.2 Å apart. There, at one mean-value k-point, away from Γ, VASP relaxed six defect structures with PBEsol, and then, with r²SCAN, the best at each charge that the defect held. A relaxation stops, often at its first step in the second functional, once it is predicted to gain under 4 meV more in the first or 8 meV in the second, and that gain is counted. One that runs out of steps may have up to 50 meV left. The size correction (after Kumagai and Oba) uses a static permittivity of 24 to 28 by axis, from our DFT code's perturbation theory with r²SCAN. That functional gives this crystal a direct gap of only 0.28 eV, so the permittivity is a rough one, from a coarse k-mesh that avoids the points of high symmetry.", "VASP then ran HSE06 on two of the defect's structures and on the perfect cell, with the atoms held. Those are the states that were stable in r²SCAN or might become so, and the hybrid hasn't tested any other charge. The valence-band top is the perfect cell's highest level, moved by r²SCAN's step from its k-point to the true top, and the gap of 0.3 eV is HSE06's by our DFT code.", "As the Fermi level rises through the gap, the defect's charge goes from +2 to +1, then 0. (+2/+1) is shallow: no deeper state of its electron was found, and a hydrogen-like model with a calculated band mass of 0.6 free-electron masses binds it by roughly 0.049 eV. (+1/0) is shallow: no deeper state of its electron was found, and a hydrogen-like model with a calculated band mass of 0.6 free-electron masses binds it by roughly 0.012 eV. No negative state was found to be stable in the gap.", "Counting from the valence-band top, the study from r²SCAN's energies, in the same gap, has (+2/+1) shallow, about 0.049 eV from the conduction-band bottom by a hydrogen-like model; (+1/0) shallow, about 0.012 eV from the conduction-band bottom by a hydrogen-like model.", "At a charge of +2, it has 1 Mg at 2.57 Å, 4 Ge at 2.62 to 3.00 Å and 3 Ca at 2.82 Å.", "In HSE06 some of the charge is in a band at a charge of +1, so that state is left out.", "No run was made at a negative charge, since the search stops where PBEsol shows no level of the defect's own for more electrons, so such a state isn't ruled out.", "These further numbers aren't settled. A state at a charge of +1 isn't counted, since some of the charge is in a band. If it is counted, then by HSE06's own states, at +2 and +1, (+2/+1) lies 0.09 eV below the conduction-band bottom. The energy of so spread an electron depends on the cell. At its one k-point, the perfect crystal's lowest empty level lies 0.30 eV above the conduction-band bottom, and the electron gains up to 0.12 eV by exchange with itself.", "The remaining notes are on the crystal's structure and ground state.", "Learned potentials relaxed some other structures of this formula and put them higher, and DFT didn't calculate them, so one may still be lower.", "In r²SCAN, a gap as narrow as this crystal's is often half the real one, or less."]}, "run_times": {"this_property": ["Our DFT code, r²SCAN single point (12 atoms, 45 k-points): 7 s on 4 vCPUs (AMD EPYC).", "Our DFT code, HSE06 single point with band energies, 2 runs (12 atoms, 54 k-points, bands at 4 k-points): 96 s to 2.0 min each on 16 vCPUs (AMD EPYC).", "Our DFT code, r²SCAN single point with band energies (12 atoms, 72 k-points, bands at 4 k-points): 12 s on 4 vCPUs (AMD EPYC).", "Our DFT code, r²SCAN DFPT permittivity and Born charges with their ground state (12 atoms, 45 k-points): 3.3 min on 16 vCPUs (AMD EPYC).", "Our DFT code, r²SCAN DFPT Γ-point phonons with their ground state (12 atoms, 45 k-points): 9.2 min on 16 vCPUs (AMD EPYC).", "pydefect, finite-size charge corrections, 7 runs: 2 s each on 4 vCPUs (AMD EPYC), summing to 14 s.", "Its runs, timed or not, include those on the perfect crystal, and the semilocal search for the defect's structures."]}}